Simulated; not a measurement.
{"formula": "Fe3Rh3Ir2", "space_group": "Pmmm", "property": "magnetic ground state among collinear orders", "method": {"name": "r²SCAN", "program": "dft", "known_error": "On metals of V to Ni other than oxides and halides in our tests, it told rightly whether a magnet has a net moment or is an antiferromagnet in 82 of 96, made strong magnets' net moments 14% too large on average, and gave moments to 13 of 22 that have no magnetic order. Its competing phases and elements may have used any of our builds. Put on one zero, their energies agreed within 0.13 meV per atom in nine of ten, but about one magnetic run in fifty ended in another state."}, "notes": ["The moments are spins alone, and a site's is that within a sphere whose radius is about 0.4 of its atom's shortest bond.", "A label such as Fe1 counts that element's sites, in the structure's order.", "The values with spin–orbit coupling rest on a further run, with no atom moved and the spins started along c. All the others leave it out.", "r²SCAN puts the magnetic metals Cr, Fe and Co too low in energy beside many of their compounds, so one that has been made can seem unstable, most of all where that element is among its competing phases.", "Plain r²SCAN's moments in the antiferromagnetic metals that we tested were about right where the measured ones are large, but 1 to 2 μB too high where those are about 2 μB or less. Plain r²SCAN also gives moments, small or large, to many metals that have no magnetic order."], "caution": "Some of these results are doubtful; see the notes after them.", "structure": {"cell": {"a": 3.866, "b": 3.878, "c": 7.153}, "sites": [["Fe", "1a", 0, 0, 0], ["Fe", "1c", 0, 0, 0.5], ["Fe", "1f", 0.5, 0.5, 0], ["Rh", "1h", 0.5, 0.5, 0.5], ["Rh", "2r", 0, 0.5, 0.2412], ["Ir", "2s", 0.5, 0, 0.2411]], "relaxed_in": "r²SCAN", "starting_structure": "a calculated one from the Alexandria database"}, "values": {"magnetic_order": "antiferromagnetic", "kind_of_order_is_decided_in_this_method": true, "net_moment_μB_per_formula_unit": 0.0, "site_moments_μB": {"Fe1": [3.27, -3.27], "Fe2": [3.32, -3.32], "Fe3": [3.13, -3.13], "Rh1": [0.43, -0.43]}, "with_spin_orbit": {"sizes_of_spin_moments_μB": {"Fe": {"from": 3.11, "to": 3.31}, "Rh": {"from": 0.0, "to": 0.41}}}, "without_it_on_the_same_k_points": {"sizes_of_spin_moments_μB": {"Fe": {"from": 3.12, "to": 3.32}, "Rh": {"from": 0.0, "to": 0.44}}}, "list_of_orders": [{"order": "the ground state's order (spins opposed in half of the Fe1–Fe3 pairs at 2.73 Å, none of the Fe1–Fe2 pairs at 3.60 Å and all of the Fe1–Fe1 pairs at 3.87 Å)", "energy_meV_per_magnetic_atom": -78}, {"order": "spins opposed in all of the Fe1–Fe3 pairs at 2.73 Å, all of the Fe1–Fe2 pairs at 3.60 Å and none of the Fe1–Fe1 pairs at 3.87 Å", "energy_meV_per_magnetic_atom": -66}, {"order": "spins opposed in half of the Fe1–Fe3 pairs at 2.73 Å, none of the Fe1–Fe2 pairs at 3.60 Å and half of the Fe1–Fe1 pairs at 3.87 Å", "energy_meV_per_magnetic_atom": -54}, {"order": "parallel spins", "energy_meV_per_magnetic_atom": 0}]}, "ground_state": {"method": "r²SCAN", "program": "dft", "energy_above_hull_meV_per_atom": 71}, "notes_on_the_results": {"notes": ["By their coarse meshes of k-points, the list's energies can be several meV off.", "Spins are opposed in half of the Fe1–Fe3 pairs at 2.74 Å and in none of the Fe1–Fe2 pairs at 3.58 Å. The spins form alternating (110) layers, 2.7 Å apart.", "This is the lowest state found from 17 collinear starts. The list's distances and energies, per Fe, are from rougher runs with fewer k-points, on the structure relaxed from parallel spins. With the two compared states relaxed and with the full k-points, this state lies 82 meV per Fe below parallel spins. The list leaves out further states, from −48 up."]}}